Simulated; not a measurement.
{"step": "NH* + O* → OH* + N*", "face": "Ir(111)", "about": "Part of a network of reactions for the thermal atomic layer deposition of Ir on itself. The slab was cut from the crystal at rev-vdW-DF2's lattice (a = 3.859 Å), and is 11.1 Å thick, with its lowest 67% of atoms held. In rev-vdW-DF2's tests of this slab with Cl, CO and an adatom, a finer k-mesh than the energies' moved an energy of adsorption by up to 0.02 eV (1.0%), a wider cell (where the site was the same) by 0.05 eV (2.3%), and more held layers by 0.06 eV (2.9%), where the percentages are of those energies' mean size.", "method": "Plane-wave PAW DFT in our DFT code. rev-vdW-DF2 made the structures and vibrations, from starts that learned potentials proposed, and r²SCAN+rVV10, optB88-vdW and RPBE are single points on those structures. optB88-vdW is close kin to rev-vdW-DF2, so their agreement shows little, and RPBE has no dispersion, so it binds large fragments too weakly. A star marks what is adsorbed. Each fragment is alone in its cell on a clean face, where a film that grows is crowded and rough. Energies are electronic, with no zero-point energy unless they say so. The slab is Ir96, with its lowest 64 atoms held, in a cell of 1.03 nm² by 27.5 Å, with a dipole correction. Its k-mesh is 2×2 shifted for structures and 3×3 shifted for energies, which are extrapolated from a Gaussian smearing of 0.2 eV. Each energy had a search for lower electronic states. rev-vdW-DF2's also tested for a magnet, and the other methods have spin only where it found one. Wavenumbers are with the slab held still, so by the reduced mass the stretch of a bond to one of its atoms is too low, by up to about half where that atom is much the lighter. Reactants and products are each at their lowest found, and apart, from runs that aren't among those timed here. Atoms count as bonded within 1.22 times the sum of their covalent radii plus 0.1 Å, and hollows of different stacking aren't told apart.", "search": "The learned potential PET-MAD began 18 scans and 40 guesses with the bonds half made, and refined the lowest, which it also tried at 24 other places. Another learned potential climbed from 32 copies of the lowest tops. DFT tried 4 of the lowest paths, and a lower one may exist. Moves between sites and conformers are taken to be faster than the step. One calculator jumped between all these structures, which is the likely cause of any warning on its trajectory's energy.", "known_errors": ["Against 15 barriers of small molecules on Ru, Rh, Ir and NiAl, derived from measurements (three are those of functionals that match molecular beams, one of them RPBE), the mean absolute error was 0.41 eV (46% of the mean size) in rev-vdW-DF2, 0.50 (55%) in r²SCAN+rVV10, 0.35 (39%) in optB88-vdW and 0.16 (18%) in RPBE. On average rev-vdW-DF2 put the 7 from the gas 0.56 eV (77%) too low, the 5 splittings on the surface 0.29 eV (31%) too low and the 3 recombinations 0.28 eV (22%) too high. In rev-vdW-DF2, 29 differences between them of over 0.2 eV (0.87 on average) were 58% off, and 86% had the right sign. So rev-vdW-DF2 missed our pass mark (0.2 eV and 25%, with differences under 50% off and 85% right in sign). RPBE met it. Trends between faces are barely tested. No measured case had a halogen, a precursor or a large ligand, or was on Mo or a silicide.", "A random 162 steps were searched again on PET-MAD alone, about three times as hard and from another seed. In rev-vdW-DF2 its top was over 0.1 eV lower (about 14% of a typical barrier) in 24, and that much higher in 11. Only 10 of the lower ones were converged saddles that lead to the products, and those were at most 0.5 eV lower.", "As a test of the program alone, VASP made r²SCAN+rVV10 single points on the same structures for 1099 steps of smaller fragments without spin. Its barriers differed from our DFT code's by a mean 0.004 eV (0.6% of their mean size), and by at most 0.03."], "outcome": "The top is a saddle that was converged on DFT's forces, with a negative curvature along its mode. DFT relaxations from its two sides gave the structures before and after it. Those could stop at 0.05 eV/Å, so either may be a shelf and no true minimum.", "top_above_the_reactants_eV": {"rev-vdW-DF2": 1.56, "r²SCAN+rVV10": 1.64, "optB88-vdW": 1.59, "RPBE": 1.55, "range": "0.09 eV, 6% of their mean size (0.08 eV without RPBE)"}, "reaction_energy_eV": {"rev-vdW-DF2": 0.46, "r²SCAN+rVV10": 0.43, "optB88-vdW": 0.49, "RPBE": 0.43, "range": "0.06 eV, 13% of their mean size (0.06 eV without RPBE)", "signs": "agree"}, "rates": {"about": "By transition-state theory, at kT/h over the highest in free energy of the top and the two sides, with no tunnelling, diffusion or count of equivalent paths. Where two fragments meet, a constant is per site, and is to be multiplied by both coverages. The adsorbate's atoms vibrate harmonically on a rigid slab, with imaginary modes and those under 50 cm⁻¹ raised to that, which understates the entropy of what is loosely bound.", "°C": [200, 300, 400], "forward": {"rev-vdW-DF2_zero_point_change_to_the_top_eV": -0.14, "rev-vdW-DF2_prefactor_over_the_top_at_300_°C_per_s": "1.2e+13", "log10_rate_constant_per_s": {"rev-vdW-DF2": [-2.1, 0.6, 2.5], "r²SCAN+rVV10": [-2.9, -0.1, 1.9], "optB88-vdW": [-2.4, 0.3, 2.3], "RPBE": [-2.0, 0.7, 2.6], "range": [0.9, 0.8, 0.7], "range_without_RPBE": [0.8, 0.7, 0.6]}}, "backward": {"rev-vdW-DF2_zero_point_change_to_the_top_eV": -0.12, "rev-vdW-DF2_prefactor_over_the_top_at_300_°C_per_s": "5.0e+12", "log10_rate_constant_per_s": {"rev-vdW-DF2": [2.3, 4.2, 5.5], "r²SCAN+rVV10": [1.2, 3.2, 4.6], "optB88-vdW": [2.2, 4.1, 5.4], "RPBE": [2.1, 3.9, 5.3], "range": [1.1, 1.0, 0.9], "range_without_RPBE": [1.1, 1.0, 0.9]}}}, "in_rev-vdW-DF2": {"apart": {"NH*": "N to 3 Ir", "O*": "O to 3 Ir", "N*": "N to 3 Ir", "OH*": "O to 2 Ir"}, "along_the_path": {"before": {"eV_against_the_top_on_the_structures_mesh": -1.44, "parting_N1–H2_Å": 1.03, "forming_H2–O3_Å": 3.03, "bonded": "N to 3 Ir; O to 3 Ir"}, "top": {"eV_against_the_top_on_the_structures_mesh": 0.0, "parting_N1–H2_Å": 1.25, "forming_H2–O3_Å": 1.32, "bonded": "N to 3 Ir; O to 2 Ir"}, "after": {"eV_against_the_top_on_the_structures_mesh": -0.74, "parting_N1–H2_Å": 2.23, "forming_H2–O3_Å": 0.98, "bonded": "N to 3 Ir; O to 2 Ir"}}, "at_the_top": {"bonds_to_the_slab_Å": {"N1–Ir(s)": [1.98, 2.03, 2.06], "O3–Ir(s)": [2.05, 2.11]}, "own_bonds_Å": {"N1–H2": 1.25}, "bader_charge_e": -1.2, "bader_charges_e": {"N1": -0.89, "H2": 0.51, "O3": -0.82}, "work_function_eV": {"clean": 5.75, "with_it": 5.74}, "d_band_centre_of_the_bonded_atoms_when_clean_eV": -2.13, "largest_move_of_a_slab_atom_Å": 0.13, "wavenumbers_cm-1": "1531i 245 307 401 476 516 619 1125 1573", "structure_Å": "N1 0.00 0.00 1.28; H2 -0.71 -0.79 1.95; O3 -1.33 -1.91 1.63; Ir(s) 1.49 0.76 0.12; Ir(s) 0.11 -1.69 0.11; Ir(s) -1.31 0.83 0.05; Ir(s) -2.67 -1.62 0.11"}}, "run_times": ["a search for a fragment's poses with the learned potential PET-MAD (98 atoms): 91 s on 16 vCPUs (AMD EPYC).", "a search for a step's saddles with the learned potential PET-MAD (99 atoms): 708 s on 16 vCPUs (AMD EPYC).", "rev-vdW-DF2 search for a saddle and its ends in our DFT code, with the learned potential PET-MAD choosing the steps, 2 runs (99 atoms): 462 to 830 s each on 16 vCPUs (AMD EPYC).", "rev-vdW-DF2 relaxation of a slab in our DFT code (96 atoms): 58 s on 16 vCPUs (AMD EPYC).", "rev-vdW-DF2 single point on a slab in our DFT code, with a search for lower electronic states, 3 runs (96 to 99 atoms): 30 to 457 s each on 16 vCPUs (AMD EPYC).", "r²SCAN+rVV10 single point on a slab in our DFT code, with a search for lower electronic states, 2 runs (96 to 99 atoms): 173 to 206 s each on 16 vCPUs (AMD EPYC).", "optB88-vdW single point on a slab in our DFT code, with a search for lower electronic states, 2 runs (96 to 99 atoms): 52 to 54 s each on 16 vCPUs (AMD EPYC).", "RPBE single point on a slab in our DFT code, with a search for lower electronic states, 2 runs (96 to 99 atoms): 39 to 53 s each on 16 vCPUs (AMD EPYC).", "searches for saddles and their ends with a learned potential, and not DFT (99 atoms): 12 s on one shared H100.", "rev-vdW-DF2 force constants of an adsorbate by finite differences in our DFT code (99 atoms): 341 s on 16 vCPUs (AMD EPYC)."]}